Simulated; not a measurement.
{"formula": "Ru2TiSi", "space_group": "Fm-3m", "property": "surface energy and band edges", "of": {"face": "(1 1 1)", "terminations": ["Ti, with Ru at 0.86 Å beneath it as cut", "Ru, with Si at 0.86 Å beneath it as cut"]}, "method": {"name": "r²SCAN on a slab, with HSE06 for the band edges that are marked so", "program": "dft", "known_error": "In our tests on ten faces, ionisation energies were on average 0.4 eV off in HSE06 and 0.8 in r²SCAN, and up to 1.1 and 1.7 too low (MgO), and seven faces' affinities 0.3 and 0.4 eV off on average, and up to 0.9 and 1.2; the surface energy is untested."}, "notes": ["The band edges given are the crystal's own.", "The surface stress is rough: in our test on one face of a metal, it went from 0.8 to 1.9 N/m with the mesh and the thickness.", "The cut breaks 26.0 Ru–Ti (2.58 Å), 19.5 Ru–Ru (2.98 Å), 19.5 Ti–Si (2.98 Å) and 13.0 Ru–Si (2.58 Å) bonds per nm², for the two new faces together.", "The slab's two sides differ, so its energy and stress are their means, and any pair of numbers is in the order of the terminations.", "The slab is bare and stoichiometric. A learned potential (PET-OMat) chose its cut and starting positions, from which r²SCAN relaxed it, with its middle held. A reconstruction may have been missed.", "The remaining notes are on the crystal's structure and ground state.", "In an intermetallic compound, boride, carbide or silicide of a transition metal, the gap in r²SCAN can be too wide as well as too narrow."], "caution": "Some of these results are doubtful; see the notes after them.", "structure": {"cell": {"a": 5.96}, "sites": [["Ru", "8c", 0.25, 0.25, 0.25], ["Ti", "4a", 0, 0, 0], ["Si", "4b", 0.5, 0.5, 0.5]], "relaxed_in": "r²SCAN", "starting_structure": "a calculated one from the Materials Cloud three-dimensional crystals database, as copied in the data set Massive Atomic Diversity", "slab": {"atoms": 28, "thickness_A": 24.1, "surface_cell": {"a": 4.21, "b": 4.21, "gamma": 120.0}}}, "values": {"mean_surface_energy_J_per_m2": 3.17, "ionisation_energy_eV": [2.84, 3.81], "electron_affinity_eV": [2.74, 3.71], "ionisation_energy_hse06_eV": [2.84, 3.87], "electron_affinity_hse06_eV": [2.11, 3.14], "work_function_eV": [3.27, 4.24], "mean_tensile_surface_stress_averaged_over_directions_N_per_m": 3.3, "outer_atoms_move_out_from_slab_middle_A": [{"Ti": -0.09}, {"Ru": -0.19}]}, "ground_state": {"method": "r²SCAN", "program": "dft", "energy_above_hull_meV_per_atom": 0, "magnetic_order": "none"}, "notes_on_the_results": {"notes": ["The slab has no gap, because its faces have states of their own or charge passes between them. Moments or a larger reconstruction could open a gap and lower the energy.", "In the slab's middle the Fermi level lies 0.4 eV under the crystal's gap. In a thick crystal, charge would pass between the face and the inside and bend the bands, so the ionisation energy and the affinity may be too low by about as much.", "The band edges in HSE06 rest on its gap for the crystal, of 0.73 eV. In our tests on eight semiconductors of Ru or Ir, HSE06's gaps were 0.3 eV wider than measured on average, and r²SCAN's were the nearer in six.", "HSE06 was run on a mesh that is coarse for a slab with no gap, so its band edges are less sure.", "Another cut of this face gives 3.2 J/m²."]}, "run_times": {"this_property": ["The learned potential PET-OMat, first guess at the structure, which DFT may not use (4 atoms): 10 s on 4 vCPUs (AMD EPYC).", "The learned potential PET-OMat, screening and relaxations of candidate slabs, 3 runs (at most 128 atoms): from 26 s (1 face) to 60 s (7 faces) on 16 vCPUs (AMD EPYC), summing to 1.9 min.", "r²SCAN relaxation in a fixed cell, 15 runs (cell with vacuum): from 13 s (20 atoms, 81 k-points, 3 steps) to 82 s (56 atoms, 49 k-points, 4 steps) on 16 vCPUs (AMD EPYC), summing to 9.0 min.", "r²SCAN single point, 14 runs: from 16 s (40 atoms, 15 k-points, cell with vacuum) to 1.7 min (56 atoms, 104 k-points, cell with vacuum) on 16 vCPUs (AMD EPYC), summing to 11 min.", "r²SCAN single point, 12 runs: from 8 s (4 atoms, 588 k-points) to 55 s (28 atoms, 49 k-points, cell with vacuum) on 4 vCPUs (AMD EPYC), summing to 6.2 min.", "HSE06 single point with band energies (4 atoms, 7×7×7 k-mesh, bands at 1 k-point): 8 s on 16 vCPUs (AMD EPYC).", "r²SCAN single point with band energies (4 atoms, 7×7×7 k-mesh, bands at 1 k-point): 5 s on 4 vCPUs (AMD EPYC).", "HSE06 single point, 5 runs (cell with vacuum): from 2.2 min (20 atoms, 25 k-points) to 44 min (40 atoms, 16 k-points) on 16 vCPUs (AMD EPYC), summing to 76 min.", "Together these used 27 vCPU-hours.", "These runs were for 5 cuts of its faces together."]}}